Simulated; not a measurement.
{"formula": "C10H12N4O5S", "space_group": "P1", "property": "relaxed structure and formation energy", "method": {"name": "r²SCAN+rVV10", "program": "dft", "known_error": "On molecular and organic crystals with hydrogen in our tests, none with a Hubbard U, it put 14 formation energies 0.1 eV per atom below their measured enthalpies, and made volumes 5% too small, on average. Its competing phases and elements may have used any of our builds. Put on one zero, their energies agreed within 0.13 meV per atom in nine of ten, but about one magnetic run in fifty ended in another state."}, "notes": ["The hull is built from a list of measured and predicted phases of these elements, in the same method. Most of those were relaxed by a learned potential and then loosely by DFT, which in a few left the potential's cell as it was.", "The formation energy leaves out zero-point energy, which matters with so much hydrogen, and in our tests those of compounds rich in N–H bonds lay 0.06 to 0.19 eV per atom below their measured enthalpies.", "The cohesive energy is relative to free atoms, and not to free molecules.", "An organic compound can lie far above the hull and still keep, since its bonds change only over high barriers.", "The groups are judged by their atoms' distances, and leave out bonds to metals.", "A label such as C1 counts that element's sites, in the structure's order.", "The formation energy is relative to graphite, H₂ molecules, O₂ molecules, N₂ molecules and orthorhombic S₈.", "Our list of phases has no other structure of this formula, so none was compared.", "In a crystal of molecules, the gap in r²SCAN+rVV10 was typically 35 to 45% narrower than by G₀W₀ in our tests."], "values": {"formation_energy_eV_per_atom": -0.383, "energy_above_hull_meV_per_atom": 192, "cohesive_energy_eV_per_atom": 4.81, "band_gap_eV": 3.39, "gap_is_direct": false, "least_direct_gap_eV": 3.49, "density_g_per_cm3": 1.71, "volume_Å3_per_atom": 9.14, "magnetic_order": "none", "covalent_groups_of_non_metals_per_formula_unit": {"C10H12N4O5S": 1}, "dimensions_of_bonding": 0, "is_polar": true, "nearest_neighbours_Å": {"H–O": 0.98, "H–N": 1.01, "C–H": 1.09, "C–O": 1.22, "C–N": 1.33, "C–C": 1.39, "C–S": 1.74}, "neighbours": {"C1": "2 N at 1.33 and 1.38 Å and 1 C at 1.39 Å", "C2 and C8": "1 H at 1.09 to 1.10 Å, 1 O at 1.43 Å and 2 C at 1.51 to 1.54 Å", "C3": "2 H at 1.10 Å (108° apart), 1 O at 1.42 Å and 1 C at 1.51 Å (O–C–C 110°)", "C4": "1 O at 1.26 Å, 1 N at 1.39 Å and 1 C at 1.40 Å", "C5": "1 H at 1.09 Å, 1 O at 1.41 Å, 1 N at 1.47 Å and 1 C at 1.53 Å", "C6": "2 C at 1.39 and 1.40 Å (118° apart) and 1 S at 1.74 Å", "C7": "1 O at 1.22 Å, 1 N at 1.39 Å (O–C–N 125°) and 1 S at 1.77 Å", "C9": "3 N (2 at 1.33 and 1 at 1.37 Å)", "C10": "2 H at 1.09 Å (109° apart) and 2 C at 1.53 and 1.54 Å (C–C–C 105°)", "H1, H2, H7, H8, H9, H11 and H12": "1 C at 1.09 to 1.10 Å", "H3 and H4": "1 O at 0.98 Å, facing 1 O at 1.76 Å (O–H···O 160 to 169°)", "H5": "1 N at 1.02 Å, facing 1 O at 2.00 Å (N–H···O 152°)", "H6 and H10": "1 N at 1.01 to 1.03 Å, facing 1 O at 1.82 Å (N–H···O 155 to 167°)", "O1 and O4": "1 C at 1.22 to 1.26 Å", "O2": "2 C at 1.41 and 1.43 Å (112° apart)", "O3 and O5": "1 H at 0.98 Å and 1 C at 1.42 to 1.43 Å", "N1": "3 C (1 at 1.38, 1 at 1.39 and 1 at 1.47 Å)", "N2": "2 H at 1.01 and 1.02 Å (116° apart) and 1 C at 1.33 Å", "N3": "2 C at 1.33 Å (115° apart)", "N4": "1 H at 1.03 Å and 2 C at 1.37 and 1.39 Å (C–N–C 124°)", "S": "2 C at 1.74 and 1.77 Å (90° apart)"}, "lowest_mixture_of_other_formulas": [{"formula": "(NH4)2SO4", "space_group": "Pna2_1", "share_of_atoms": 0.385, "formation_energy_eV_per_atom": -0.92, "structure_is_from": "the Materials Project"}, {"formula": "NH4CH2O2N", "space_group": "Ibam", "share_of_atoms": 0.295, "formation_energy_eV_per_atom": -0.731, "structure_is_from": "the Materials Project"}, {"formula": "C", "share_of_atoms": 0.286}, {"formula": "N2", "space_group": "P4_2/mnm", "share_of_atoms": 0.018, "formation_energy_eV_per_atom": -0.047, "structure_is_from": "the Materials Project"}, {"formula": "(NH4)2S5", "space_group": "P2_1/c", "share_of_atoms": 0.017, "formation_energy_eV_per_atom": -0.3, "structure_is_from": "the Materials Project"}], "energy_above_that_mixture_meV_per_atom": 192}, "measured": ["Measured at an unlisted temperature: a = 5.235 Å, b = 7.186 Å, c = 8.997 Å, α = 110.76°, β = 96.83° and γ = 99.51° (Seela et al., Acta Crystallographica C, 2007; COD 2016162). The relaxed volume is 4.6% smaller. In the measured cell, the relaxed fractional coordinates put every atom but H within 0.15 Å of its measured place, and every H within 0.28 Å. A measured place of H is often rough, above all where it was found with X-rays, which hardly see H and put it too near the atom that it is bonded to.", "Measured: volume 9.57 Å³/atom (293 K, diffraction)."], "structure": {"cell": {"a": 5.15, "b": 7.134, "c": 8.774, "alpha": 110.72, "beta": 96.67, "gamma": 99.23}, "sites": [["C", "1a", 0, 0, 0], ["C", "1a", 0.0089, 0.8772, 0.546], ["C", "1a", 0.0199, 0.1002, 0.5761], ["C", "1a", 0.0502, 0.2895, 0.2551], ["C", "1a", 0.0657, 0.7238, 0.7418], ["C", "1a", 0.1162, 0.1026, 0.1671], ["C", "1a", 0.3089, 0.8039, 0.0244], ["C", "1a", 0.73, 0.7622, 0.5415], ["C", "1a", 0.7411, 0.2261, 0.0029], ["C", "1a", 0.7757, 0.6379, 0.6499], ["H", "1a", 0.0751, 0.8022, 0.4293], ["H", "1a", 0.1771, 0.6028, 0.7274], ["H", "1a", 0.2764, 0.2994, 0.535], ["H", "1a", 0.4329, 0.567, 0.3765], ["H", "1a", 0.4773, 0.2151, 0.8077], ["H", "1a", 0.5205, 0.4341, 0.9833], ["H", "1a", 0.6046, 0.8695, 0.5934], ["H", "1a", 0.6361, 0.6471, 0.735], ["H", "1a", 0.7554, 0.4774, 0.5696], ["H", "1a", 0.7793, 0.4645, 0.2332], ["H", "1a", 0.8873, 0.108, 0.4723], ["H", "1a", 0.9443, 0.1713, 0.6901], ["O", "1a", 0.1518, 0.412, 0.4012], ["O", "1a", 0.1878, 0.8642, 0.6778], ["O", "1a", 0.2878, 0.2026, 0.5902], ["O", "1a", 0.4369, 0.6711, 0.98], ["O", "1a", 0.6094, 0.6383, 0.3726], ["N", "1a", 0.1042, 0.8321, 0.9228], ["N", "1a", 0.5503, 0.2896, 0.9312], ["N", "1a", 0.8149, 0.0551, 0.9164], ["N", "1a", 0.8556, 0.342, 0.1649], ["S", "1a", 0.3583, 0.9867, 0.2295]], "relaxed_in": "r²SCAN+rVV10", "before_relaxation": {"source": "a measured one from the Crystallography Open Database", "space_group": "P1", "cell": {"a": 5.235, "b": 7.186, "c": 8.997, "alpha": 110.76, "beta": 96.83, "gamma": 99.51}, "sites": [["C", "1a", 0, 0, 0], ["C", "1a", 0.0093, 0.8765, 0.5553], ["C", "1a", 0.0205, 0.0979, 0.5823], ["C", "1a", 0.0503, 0.2836, 0.2521], ["C", "1a", 0.0631, 0.7248, 0.7469], ["C", "1a", 0.1133, 0.0987, 0.1634], ["C", "1a", 0.2911, 0.7961, 0.0248], ["C", "1a", 0.7333, 0.7607, 0.5482], ["C", "1a", 0.7512, 0.2271, 0.0045], ["C", "1a", 0.7775, 0.6381, 0.6547], ["H", "1a", 0.0679, 0.8099, 0.4539], ["H", "1a", 0.1563, 0.6132, 0.7244], ["H", "1a", 0.2851, 0.2837, 0.5545], ["H", "1a", 0.4699, 0.5753, 0.3758], ["H", "1a", 0.4978, 0.2289, 0.8346], ["H", "1a", 0.5247, 0.4049, 0.9902], ["H", "1a", 0.6236, 0.857, 0.5932], ["H", "1a", 0.6562, 0.6543, 0.7296], ["H", "1a", 0.7509, 0.4942, 0.5884], ["H", "1a", 0.8118, 0.4496, 0.2142], ["H", "1a", 0.9086, 0.1064, 0.4921], ["H", "1a", 0.9558, 0.1634, 0.6802], ["O", "1a", 0.1493, 0.4001, 0.3961], ["O", "1a", 0.1834, 0.8681, 0.6877], ["O", "1a", 0.2849, 0.1998, 0.597], ["O", "1a", 0.4092, 0.6603, 0.9824], ["O", "1a", 0.6206, 0.6359, 0.3824], ["N", "1a", 0.0981, 0.8309, 0.9242], ["N", "1a", 0.57, 0.2949, 0.9349], ["N", "1a", 0.8204, 0.0578, 0.919], ["N", "1a", 0.8622, 0.3394, 0.1655], ["S", "1a", 0.3436, 0.9779, 0.2248]]}}, "notes_on_the_results": {"notes": ["DFT reaches this structure both by itself and after a learned potential has taken the relaxation's first steps. No distortion of lower symmetry was looked for, except any that an order of spins or orbitals brings, so the crystal may be unstable against one.", "The strongest bonds, judged by their lengths, form separate C₁₀H₁₂O₅N₄S groups, and the shortest contact between those is H–O at 1.76 Å. Between atoms other than H it is O–O at 2.70 Å.", "No moments survive from a start with parallel spins.", "The band gap is indirect, from the zone-boundary point k = (0, 0.5, −0.5) to the zone-boundary point k = (0.5, −0.5, 0). The least direct gap lies at a point near k = (0.25, 0.22, −0.6). Here k is in the reciprocal axes of the conventional cell."]}, "run_times": {"relaxation_and_ground_state": ["The learned potential PET-MAD, first guess at the structure, which DFT may not use (32 atoms): 27 s on 4 vCPUs (AMD EPYC).", "r²SCAN+rVV10 single point, 2 runs (32 atoms, 36 k-points, spin-polarised): 13 to 15 s each on 16 vCPUs (AMD EPYC).", "r²SCAN+rVV10 relaxation, 4 runs (32 atoms): from 13 s (24 k-points, 5 steps) to 26 s (36 k-points, 13 steps) on 16 vCPUs (AMD EPYC), summing to 75 s.", "r²SCAN+rVV10 single point with band energies, 3 runs (32 atoms, 45 k-points): from 9 s (bands at 15 k-points) to 17 s (bands at 150 k-points) on 16 vCPUs (AMD EPYC), summing to 39 s.", "Together these used 40 vCPU-minutes."]}}